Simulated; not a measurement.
{"formula": "Hf3Ru4Ga", "space_group": "Pmmm", "property": "orbital make-up of the electronic states", "method": {"name": "r²SCAN, with Löwdin's projections of the states", "program": "our DFT code", "known_error": "In our tests on 61 crystals, our DFT code and VASP agreed within 0.05 eV on a centre and 1 point on a share nine times in ten, but another choice of orbitals often changes a share by 10 to 60% of itself, and typically moves a centre by 0.1 eV, or by 0.3 for an early metal's d and 0.7 for a metal's p."}, "notes": ["Our DFT code projects the states on free atoms' orbitals, made orthogonal by Löwdin's method, and our own script averages over energy, so counts and shares are approximate.", "A shell's centre is the mean energy of the middle 80% of its filled states, over all its element's atoms, and its marks are the means around their 10% and 90% points. Its count includes its share of the bonds, so a formally empty shell has one too.", "Energies are from the Fermi level, and states are counted down to −12 eV, or −17 for Hf 5d, Ga 4s and Ga 4p. A shell may have gaps between its marks, so its centre is a mean and needn't be a level. Weight in a distant band can pull a mark far out, and the centre too.", "Densities of states are of both spins, and are converged to about 5%, except beside narrow peaks and in dips. Those at the Fermi level are averaged over about 0.1 eV, so beside a steep edge they take in its tail.", "The rest of the states lies in shells that aren't named, such as most elements' outer s, or in no orbital, as between the atoms. Most metals' empty p shells aren't projected on, so their neighbours' counts and shares take in part of that weight.", "These states are calculated without spin–orbit coupling, which would split Hf 5d."], "structure": {"cell": {"a": 3.216, "b": 4.455, "c": 8.935}, "sites": [["Hf", "1a", 0, 0, 0], ["Hf", "2r", 0, 0.5, 0.2617], ["Ru", "1f", 0.5, 0.5, 0], ["Ru", "1h", 0.5, 0.5, 0.5], ["Ru", "2s", 0.5, 0, 0.2551], ["Ga", "1c", 0, 0, 0.5]], "relaxed_in": "r²SCAN", "starting_structure": "a calculated one from the Alexandria database"}, "values": {"filled_shells": {"Hf 5d": {"electrons_per_atom": 2.8, "centre_eV": -2.77, "lower_mark_eV": -4.5, "upper_mark_eV": -0.9}, "Ru 4d": {"electrons_per_atom": 7.4, "centre_eV": -2.35, "lower_mark_eV": -4.2, "upper_mark_eV": -0.8}, "Ga 4s": {"electrons_per_atom": 1.0, "centre_eV": -7.23, "lower_mark_eV": -8.6, "upper_mark_eV": -3.6}, "Ga 4p": {"electrons_per_atom": 2.2, "centre_eV": -3.35, "lower_mark_eV": -5.8, "upper_mark_eV": -0.9}}, "states_at_the_fermi_level_per_eV_per_atom": 0.3, "mean_states_per_eV_per_atom_in_ranges_from_the_fermi_level": {"−1.5 to 0 eV": 0.9, "−0.3 to 0 eV": 0.44, "0 to 0.3 eV": 0.23, "0 to 1.5 eV": 0.29}, "shares_at_the_fermi_level_percent": {"Ru 4d": 42, "Hf 5d": 28, "Ga 4p": 9, "Ga 4s": 1, "the rest": 20}, "states_at_the_fermi_level_per_eV_per_atom_of_its_element": {"Hf 5d": 0.22, "Ru 4d": 0.25, "Ga 4s": 0.026, "Ga 4p": 0.21}}, "ground_state": {"method": "r²SCAN", "program": "our DFT code", "energy_above_hull_meV_per_atom": 11, "magnetic_order": "none"}, "notes_on_the_results": {"notes": ["Within 1.5 eV of the Fermi level the density of states, per eV and atom and averaged over about 0.1 eV, is highest (1.46) at the lower end of that range. Within 1.5 eV of the Fermi level it is lowest (0.087) at +0.70 eV.", "The remaining notes are on the crystal's structure and ground state.", "The crystal lies 11 meV per atom above another structure of this formula, one built by analogy with a form of Hf₃Ru₄In, in space group R-3m."]}, "run_times": {"this_property": ["Our DFT code, r²SCAN single point with density of states (8 atoms, 352 k-points, 2,400-point k-mesh for the density of states): 34 s on 16 vCPUs (AMD EPYC)."]}}